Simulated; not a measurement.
{"series": "GaN with 8 Zn on cation sites and 8 Ti on cation sites, in a cell of 48 formula units, as a film", "what_changes": "the strain", "about": "These values are gathered from the members' own records, and the series may have further members that aren't given here. A pair of members is compared in the methods that have both. The methods disagree on it if two put it in opposite orders, each by more than any stated margin, and it's otherwise too close to tell if one is within that margin. Signs are counted likewise. A percentage is null where the mean size is within the margin. Agreement between methods doesn't show that they're right.", "quantities": [{"quantity": "the wurtzite phase's gap, in eV", "methods_and_checks": ["DFT, from structures that the learned potential PET-MAD proposed. Each semilocal functional has its own relaxations, and any other method is a single point on those of r²SCAN+rVV10. A film is a bulk cell, strained from its own composition's stress-free wurtzite phase. The gap counts a defect's level. The nearest checks against measurements follow. The HSE06 gap, against AlScN, AlBN, AlYN and ZnMgO films: 12% off on 13 values (mark 10%); the changes are 39% off; 7 of 8 go the right way. This missed our marks."], "members": [{"member": "-2%", "r²SCAN+rVV10": 1.44, "r²SCAN": 1.46, "PBEsol": 1.2, "LDA": 1.14, "HSE06": 2.33}, {"member": "0%", "r²SCAN+rVV10": 1.57, "r²SCAN": 1.59, "PBEsol": 1.33, "LDA": 1.28, "HSE06": 2.47}, {"member": "2%", "r²SCAN+rVV10": 1.67, "r²SCAN": 1.69, "PBEsol": 1.43, "LDA": 1.38, "HSE06": 2.58}], "agreement": {"margin": 0.03, "all methods": {"on_each_member's_sign": {"agree": 3, "disagree": 0}, "on_each_pair's_order": {"agree": 3, "disagree": 0}}, "r²SCAN against r²SCAN+rVV10": {"on_each_member's_sign": {"agree": 3, "disagree": 0}, "on_each_pair's_order": {"agree": 3, "disagree": 0}, "mean_difference": 0.02, "mean_absolute_difference_as_percent_of_the_mean_size": 1.3, "mean_absolute_difference_in_changes_between_members_as_percent_of_their_mean_size": 0.0}, "PBEsol against r²SCAN+rVV10": {"on_each_member's_sign": {"agree": 3, "disagree": 0}, "on_each_pair's_order": {"agree": 3, "disagree": 0}, "mean_difference": -0.24, "mean_absolute_difference_as_percent_of_the_mean_size": 15.4, "mean_absolute_difference_in_changes_between_members_as_percent_of_their_mean_size": 0.0}, "LDA against r²SCAN+rVV10": {"on_each_member's_sign": {"agree": 3, "disagree": 0}, "on_each_pair's_order": {"agree": 3, "disagree": 0}, "mean_difference": -0.293, "mean_absolute_difference_as_percent_of_the_mean_size": 18.8, "mean_absolute_difference_in_changes_between_members_as_percent_of_their_mean_size": 4.3}, "HSE06 against r²SCAN+rVV10": {"on_each_member's_sign": {"agree": 3, "disagree": 0}, "on_each_pair's_order": {"agree": 3, "disagree": 0}, "mean_difference": 0.9, "mean_absolute_difference_as_percent_of_the_mean_size": 57.7, "mean_absolute_difference_in_changes_between_members_as_percent_of_their_mean_size": 8.7}}}, {"quantity": "the barrier to uniform reversal by the layered hexagonal structure, in meV per formula unit", "methods_and_checks": ["DFT, from structures that the learned potential PET-MAD proposed. Each semilocal functional has its own relaxations, and any other method is a single point on those of r²SCAN+rVV10. A film is a bulk cell, strained from its own composition's stress-free wurtzite phase. A barrier is its top over the starting state, so it leaves out the larger climb from any lower structure on the way. Barriers have no measured values. The nearest checks against measurements follow, for r²SCAN+rVV10. The steepest slope of a uniform reversal's energy against its polarisation, in stress-free cells, against alloy films' coercive fields: 4.0 times as large on 9 values (mark 50%). This missed our marks. In clamped AlScN it's 6 times. Films switch by nuclei and moving walls. That slope's relative changes, against those of coercive fields: the changes are 39% off; 12 of 14 go the right way. This met our marks."], "members": [{"member": "-2%", "r²SCAN+rVV10": 519.3, "r²SCAN": 507.6, "PBEsol": 489.3, "LDA": 515.3, "HSE06": 519.4}, {"member": "0%", "r²SCAN+rVV10": 409.2, "r²SCAN": 407.9, "PBEsol": 385.3, "LDA": 402.5, "HSE06": 418.6}, {"member": "2%", "r²SCAN+rVV10": 311.5, "r²SCAN": 316.4, "PBEsol": 292.7, "LDA": 302.8, "HSE06": 325.5}], "agreement": {"margin": 2.0, "all methods": {"on_each_member's_sign": {"agree": 3, "disagree": 0}, "on_each_pair's_order": {"agree": 3, "disagree": 0}}, "r²SCAN against r²SCAN+rVV10": {"on_each_member's_sign": {"agree": 3, "disagree": 0}, "on_each_pair's_order": {"agree": 3, "disagree": 0}, "mean_difference": -2.7, "mean_absolute_difference_as_percent_of_the_mean_size": 1.4, "mean_absolute_difference_in_changes_between_members_as_percent_of_their_mean_size": 8.0}, "PBEsol against r²SCAN+rVV10": {"on_each_member's_sign": {"agree": 3, "disagree": 0}, "on_each_pair's_order": {"agree": 3, "disagree": 0}, "mean_difference": -24.2, "mean_absolute_difference_as_percent_of_the_mean_size": 5.9, "mean_absolute_difference_in_changes_between_members_as_percent_of_their_mean_size": 5.4}, "LDA against r²SCAN+rVV10": {"on_each_member's_sign": {"agree": 3, "disagree": 0}, "on_each_pair's_order": {"agree": 3, "disagree": 0}, "mean_difference": -6.47, "mean_absolute_difference_as_percent_of_the_mean_size": 1.6, "mean_absolute_difference_in_changes_between_members_as_percent_of_their_mean_size": 2.3}, "HSE06 against r²SCAN+rVV10": {"on_each_member's_sign": {"agree": 3, "disagree": 0}, "on_each_pair's_order": {"agree": 3, "disagree": 0}, "mean_difference": 7.83, "mean_absolute_difference_as_percent_of_the_mean_size": 1.9, "mean_absolute_difference_in_changes_between_members_as_percent_of_their_mean_size": 6.7}}}, {"quantity": "the barrier on the lowest free path found, in meV per formula unit", "methods_and_checks": ["DFT, from structures that the learned potential PET-MAD proposed. Each semilocal functional has its own relaxations, and any other method is a single point on those of r²SCAN+rVV10. A film is a bulk cell, strained from its own composition's stress-free wurtzite phase. A barrier is its top over the starting state, so it leaves out the larger climb from any lower structure on the way. On a free path the rows of atoms needn't reverse in step, so its barrier depends on the cell's size. The main method is r²SCAN+rVV10. The other methods have only the saddle that is highest in the main one. Barriers have no measured values. The nearest checks against measurements follow, for r²SCAN+rVV10. The steepest slope of a uniform reversal's energy against its polarisation, in stress-free cells, against alloy films' coercive fields: 4.0 times as large on 9 values (mark 50%). This missed our marks. In clamped AlScN it's 6 times. Films switch by nuclei and moving walls. That slope's relative changes, against those of coercive fields: the changes are 39% off; 12 of 14 go the right way. This met our marks."], "members": [{"member": "-2%", "r²SCAN+rVV10": 108.8, "r²SCAN": 102.1, "PBEsol": 101.1, "LDA": 108.4, "HSE06": 98.4}, {"member": "0%", "r²SCAN+rVV10": 99.1, "r²SCAN": 93.6, "PBEsol": 92.0, "LDA": 98.3, "HSE06": 90.8}, {"member": "2%", "r²SCAN+rVV10": 88.9, "r²SCAN": 84.5, "PBEsol": 82.4, "LDA": 87.6, "HSE06": 82.6}], "agreement": {"margin": 2.0, "all methods": {"on_each_member's_sign": {"agree": 3, "disagree": 0}, "on_each_pair's_order": {"agree": 3, "disagree": 0}}, "r²SCAN against r²SCAN+rVV10": {"on_each_member's_sign": {"agree": 3, "disagree": 0}, "on_each_pair's_order": {"agree": 3, "disagree": 0}, "mean_difference": -5.53, "mean_absolute_difference_as_percent_of_the_mean_size": 5.6, "mean_absolute_difference_in_changes_between_members_as_percent_of_their_mean_size": 11.6}, "PBEsol against r²SCAN+rVV10": {"on_each_member's_sign": {"agree": 3, "disagree": 0}, "on_each_pair's_order": {"agree": 3, "disagree": 0}, "mean_difference": -7.1, "mean_absolute_difference_as_percent_of_the_mean_size": 7.2, "mean_absolute_difference_in_changes_between_members_as_percent_of_their_mean_size": 6.0}, "LDA against r²SCAN+rVV10": {"on_each_member's_sign": {"agree": 3, "disagree": 0}, "on_each_pair's_order": {"agree": 3, "disagree": 0}, "mean_difference": -0.833, "mean_absolute_difference_as_percent_of_the_mean_size": 0.8, "mean_absolute_difference_in_changes_between_members_as_percent_of_their_mean_size": 4.5}, "HSE06 against r²SCAN+rVV10": {"on_each_member's_sign": {"agree": 3, "disagree": 0}, "on_each_pair's_order": {"agree": 3, "disagree": 0}, "mean_difference": -8.33, "mean_absolute_difference_as_percent_of_the_mean_size": 8.4, "mean_absolute_difference_in_changes_between_members_as_percent_of_their_mean_size": 20.6}}}, {"quantity": "the polarisation that reverses by the layered hexagonal structure, in μC/cm²", "methods_and_checks": ["DFT, from structures that the learned potential PET-MAD proposed. Each semilocal functional has its own relaxations, and any other method is a single point on those of r²SCAN+rVV10. A film is a bulk cell, strained from its own composition's stress-free wurtzite phase. The nearest checks against measurements follow, for r²SCAN+rVV10. The polarisation, against the remanent one of AlScN, AlBN, AlYN, AlGdN, GaScN and ZnMgO films: 7% off on 15 values (mark 10%); the changes are 37% off; 6 of 6 go the right way. This met our marks."], "members": [{"member": "-2%", "r²SCAN+rVV10": 138.7, "r²SCAN": 137.8, "PBEsol": 138.6, "LDA": 141.6}, {"member": "0%", "r²SCAN+rVV10": 130.1, "r²SCAN": 129.6, "PBEsol": 130.0, "LDA": 132.6}, {"member": "2%", "r²SCAN+rVV10": 122.2, "r²SCAN": 122.0, "PBEsol": 122.1, "LDA": 124.3}], "agreement": {"margin": 0.3, "all methods": {"on_each_member's_sign": {"agree": 3, "disagree": 0}, "on_each_pair's_order": {"agree": 3, "disagree": 0}}, "r²SCAN against r²SCAN+rVV10": {"on_each_member's_sign": {"agree": 3, "disagree": 0}, "on_each_pair's_order": {"agree": 3, "disagree": 0}, "mean_difference": -0.533, "mean_absolute_difference_as_percent_of_the_mean_size": 0.4, "mean_absolute_difference_in_changes_between_members_as_percent_of_their_mean_size": 4.2}, "PBEsol against r²SCAN+rVV10": {"on_each_member's_sign": {"agree": 3, "disagree": 0}, "on_each_pair's_order": {"agree": 3, "disagree": 0}, "mean_difference": -0.1, "mean_absolute_difference_as_percent_of_the_mean_size": 0.1, "mean_absolute_difference_in_changes_between_members_as_percent_of_their_mean_size": 0.0}, "LDA against r²SCAN+rVV10": {"on_each_member's_sign": {"agree": 3, "disagree": 0}, "on_each_pair's_order": {"agree": 3, "disagree": 0}, "mean_difference": 2.5, "mean_absolute_difference_as_percent_of_the_mean_size": 1.9, "mean_absolute_difference_in_changes_between_members_as_percent_of_their_mean_size": 4.8}}}]}